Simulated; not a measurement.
{"material": "MoSiGeN₄ (N–Si–N–Mo–N–Ge–N from the bottom) on WSi₂N₄, antiparallel", "series": ["One layer on WSi₂N₄, antiparallel, on a common lattice: the upper layer changes", "MoSiGeN₄ (N–Si–N–Mo–N–Ge–N from the bottom) on one layer, antiparallel, on a common lattice: the lower layer changes"], "method": "Plane-wave PAW DFT in VASP, with static nuclei and a dipole correction, for a free-standing stack. It's relaxed in r²SCAN+rVV10 at 550 eV and 15×15 k-points, and again in each of rev-vdW-DF2, optB86b-vdW and LDA, on that method's own lattice. The layers are strained to one lattice, at which their tensions cancel, so there is no moiré. HSE06-D3(BJ) gives single points on the r²SCAN+rVV10 structures, at 450 eV and 6×6 k-points. Levels are generalised Kohn–Sham ones, on the mesh and the lines of symmetry, or for HSE06 on its mesh and at the main method's edges and valleys. Spin–orbit coupling is left out unless it's named, and starts with spin were tried in r²SCAN+rVV10. Each layer's type of structure is assumed, and it may never have been made in that form. The whole upper layer is shifted along the cell's long diagonal, and at each shift only its mean place in the plane is held. Each stacking keeps its symmetry, which in the hollows is threefold. Barriers and stresses are read from a Fourier series through those energies and slopes. Real bilayers switch by moving their walls, so the barrier gives no coercive field. The FFT grids are set by hand, so that compared runs share them, and VASP warns wherever one is under its accurate size.", "definitions": "In the eclipsed stacking the facing anions lie over each other, and the hollow ones are a third and two thirds of the cell's long diagonal from it. A stacking's letters are its planes' sites from the bottom, with capitals for the anions and a space between layers. Two layers are parallel if the sites run the same way from the first plane of each to its second. The binding energy is against the layers alone on the same lattice, per area of one interface, and a spacing is between the facing planes of atoms. The potential's step is the electrostatic potential in the vacuum above less that below, and so is positive where the dipole points up. An electron's vacuum level is that much higher below than above. The polarisation is the dipole per area, which is ε₀ times the step. The moved electrons are those that cross the middle of a gap as the layers are put together.", "known_errors": ["Against measurements, r²SCAN+rVV10's mean absolute error, as a share of their mean, is 16% for the steps of BN's and four dichalcogenides' parallel stacks of 2 to 6 layers (chiefly Wang et al., arXiv:2108.07659, and Cao et al., arXiv:2407.20303; 14 values, mostly too low; 18% in changes between like cases, with 13 of 16 the right way; mark met); 2.8% for a BN bilayer's steps up to 1.7 GPa (arXiv:2609.30491; 5 values, mostly too high; 13% in changes between like cases, with 10 of 10 the right way; mark met); 6% for the splittings at K between the layers of WSe₂ (2 values; 36% in changes between like cases, with 1 of 1 the right way; mark met); 7% for bilayers' shear modes (10 values, mostly too low; 29% in changes between like cases, with 4 of 4 the right way; mark met); 6% for their breathing modes (7 values, mostly too low; 48% in changes between like cases, with 5 of 5 the right way; mark met); 51% for a shear wall's width in WS₂ (Weston et al., arXiv:1911.12664, who don't define it; 1 value, too high; mark missed); 0.3% for hexagonal layers' lattice constants, against their bulk crystals' (11 values, mostly too high; 2.2% in changes between like cases, with 53 of 53 the right way; mark met); 1.6% for the distances between layers' middles, against their bulk crystals' (13 values, mostly too high; 3.4% in changes between like cases, with 67 of 67 the right way; mark met). The marks are our own, and were set beforehand.", "Barriers and binding energies weren't checked against measurements. In an early sample of these bilayers, the bridge's energy differs from the RPA's by 6% (40 cases, and 30% at worst) in r²SCAN+rVV10, and by 77% (40 cases, mostly above, and 124% at worst) in HSE06-D3(BJ). Neither the RPA nor HSE06-D3(BJ) has its own spacings, on which that energy depends steeply.", "The LDA has no long-range dispersion. Its binding energies in an early sample of bilayers differ from r²SCAN+rVV10's by 34% (144 cases, mostly below, and 50% at worst).", "In an early sample, Quantum ESPRESSO differs from VASP by 7% (47 cases, mostly below, and at worst −9.9 against +1.9 mV) in the step, and 11% (56 cases, mostly below, and 18% at worst) in the bridge's energy. Each such percentage is the sum of the differences' sizes over the sum of the values'. A later case can differ by more than the sample's worst.", "A Janus layer's own step differs between the codes through Quantum ESPRESSO's potentials, which were made for PBE. In one MoSSe layer its step is 11% under VASP's with PseudoDojo's and 5% over with SG15's, while harder potentials move VASP's by under 2%.", "Band edges and gaps weren't checked against measurements. These methods' gaps, HSE06's included, are usually under a free layer's quasiparticle gap."], "layers_from_the_bottom": [{"layer": "WSi₂N₄", "structure": "of MoSi₂N₄'s type", "r²SCAN+rVV10": {"own_lattice_constant_A": 2.895, "strain_percent": 0.76, "size_of_its_own_step_V": 0.0}}, {"layer": "MoSiGeN₄ (N–Si–N–Mo–N–Ge–N from the bottom)", "structure": "of MoSi₂N₄'s type", "r²SCAN+rVV10": {"own_lattice_constant_A": 2.942, "strain_percent": -0.85, "size_of_its_own_step_V": 0.576}}], "symmetry": "The two hollow stackings aren't related by symmetry, so they can differ in energy, and their dipoles needn't be opposite.", "lattice_constant_A": {"r²SCAN+rVV10": 2.917, "rev-vdW-DF2": 2.931, "optB86b-vdW": 2.93, "LDA": 2.905}, "binding_energy_in_the_lower_hollow_meV_per_A2": {"r²SCAN+rVV10": 29.87, "LDA": 12.93}, "stackings": {"first hollow": {"sites": "AbBcBbA BaAcAaB", "spacing_A": {"r²SCAN+rVV10": 2.884, "rev-vdW-DF2": 2.875, "optB86b-vdW": 2.869, "LDA": 2.828}, "potential's_step_mV": {"r²SCAN+rVV10": -578.2, "rev-vdW-DF2": -568.7, "optB86b-vdW": -566.4, "LDA": -563.6, "HSE06-D3(BJ)": -582.5}, "upward_force_left_on_the_upper_layer_eV_per_A_per_cell": {"HSE06-D3(BJ)": -0.092}, "electrons_moved_up_1e12_per_cm2": {"r²SCAN+rVV10": [0.03]}, "shear_mode_of_rigid_layers_per_cm": {"r²SCAN+rVV10": 22.8, "rev-vdW-DF2": 22.3, "optB86b-vdW": 22.4, "LDA": 23.4}, "breathing_mode_of_rigid_layers_per_cm": {"r²SCAN+rVV10": 31.6, "rev-vdW-DF2": 30.2, "optB86b-vdW": 30.5, "LDA": 28.3}, "gap_eV": {"r²SCAN+rVV10": 1.436, "rev-vdW-DF2": 1.311, "rev-vdW-DF2 with spin–orbit coupling": 1.322, "optB86b-vdW": 1.316, "LDA": 1.311, "HSE06": 1.823}, "valence_and_conduction_edges_against_the_vacuum_above_eV": {"r²SCAN+rVV10": [-5.701, -4.265], "rev-vdW-DF2": [-5.833, -4.522], "rev-vdW-DF2 with spin–orbit coupling": [-5.848, -4.526], "optB86b-vdW": [-5.791, -4.475], "LDA": [-5.809, -4.498], "HSE06": [-6.04, -4.216]}, "their_places": {"r²SCAN+rVV10": ["Γ, with 96% and 4% on the layers from the bottom", "K, with 0% and 100% on the layers from the bottom"], "rev-vdW-DF2 with spin–orbit coupling": ["Γ, with 94% and 6% on the layers from the bottom", "K, with 0% and 100% on the layers from the bottom"], "HSE06": ["Γ, with 97% and 3% on the layers from the bottom", "K, with 0% and 100% on the layers from the bottom"]}}, "second hollow": {"sites": "AbBcBbA CbBaBbC", "energy_over_the_first_hollow_meV_per_cell": {"r²SCAN+rVV10": 44.42, "rev-vdW-DF2": 43.04, "optB86b-vdW": 42.88, "LDA": 44.7, "HSE06-D3(BJ)": 65.91}, "spacing_A": {"r²SCAN+rVV10": 3.128, "rev-vdW-DF2": 3.128, "optB86b-vdW": 3.118, "LDA": 3.185}, "potential's_step_mV": {"r²SCAN+rVV10": -577.4, "rev-vdW-DF2": -570.2, "optB86b-vdW": -566.3, "LDA": -563.2, "HSE06-D3(BJ)": -583.4}, "upward_force_left_on_the_upper_layer_eV_per_A_per_cell": {"HSE06-D3(BJ)": -0.061}, "electrons_moved_up_1e12_per_cm2": {"r²SCAN+rVV10": [0.03]}, "shear_mode_of_rigid_layers_per_cm": {"r²SCAN+rVV10": 8.5, "rev-vdW-DF2": 7.8, "optB86b-vdW": 8.1, "LDA": 5.8}, "breathing_mode_of_rigid_layers_per_cm": {"r²SCAN+rVV10": 27.4, "rev-vdW-DF2": 26.5, "optB86b-vdW": 26.9, "LDA": 20.7}, "gap_eV": {"r²SCAN+rVV10": 1.446, "rev-vdW-DF2": 1.323, "rev-vdW-DF2 with spin–orbit coupling": 1.334, "optB86b-vdW": 1.327, "LDA": 1.326, "HSE06": 1.832}, "valence_and_conduction_edges_against_the_vacuum_above_eV": {"r²SCAN+rVV10": [-5.71, -4.264], "rev-vdW-DF2": [-5.844, -4.522], "rev-vdW-DF2 with spin–orbit coupling": [-5.86, -4.526], "optB86b-vdW": [-5.802, -4.475], "LDA": [-5.823, -4.498], "HSE06": [-6.049, -4.217]}, "their_places": {"r²SCAN+rVV10": ["Γ, with 97% and 3% on the layers from the bottom", "K, with 0% and 100% on the layers from the bottom"], "rev-vdW-DF2 with spin–orbit coupling": ["Γ, with 96% and 4% on the layers from the bottom", "K, with 0% and 100% on the layers from the bottom"], "HSE06": ["Γ, with 98% and 2% on the layers from the bottom", "K, with 0% and 100% on the layers from the bottom"]}}, "bridge": {"sites": "midway between the hollows", "energy_over_the_first_hollow_meV_per_cell": {"r²SCAN+rVV10": 36.9, "LDA": 36.16, "HSE06-D3(BJ)": 53.72}, "spacing_A": {"r²SCAN+rVV10": 3.088, "LDA": 3.111}, "potential's_step_mV": {"r²SCAN+rVV10": -579.8, "LDA": -563.6, "HSE06-D3(BJ)": -584.4}, "upward_force_left_on_the_upper_layer_eV_per_A_per_cell": {"HSE06-D3(BJ)": -0.067}}, "eclipsed": {"sites": "AbBcBbA AcCbCcA", "energy_over_the_first_hollow_meV_per_cell": {"r²SCAN+rVV10": 86.33, "rev-vdW-DF2": 79.09, "optB86b-vdW": 80.5, "LDA": 67.02, "HSE06-D3(BJ)": 122.81}, "spacing_A": {"r²SCAN+rVV10": 3.486, "rev-vdW-DF2": 3.476, "optB86b-vdW": 3.463, "LDA": 3.617}, "potential's_step_mV": {"r²SCAN+rVV10": -578.0, "rev-vdW-DF2": -570.2, "optB86b-vdW": -566.4, "LDA": -563.6, "HSE06-D3(BJ)": -582.3}, "upward_force_left_on_the_upper_layer_eV_per_A_per_cell": {"HSE06-D3(BJ)": -0.065}}}, "sliding_between_the_hollows": {"change_in_the_step_from_the_first_to_the_second_mV": {"r²SCAN+rVV10": 0.8, "rev-vdW-DF2": -1.5, "optB86b-vdW": 0.1, "LDA": 0.4, "HSE06-D3(BJ)": -0.9}, "half_the_change_in_polarisation_pC_per_m": {"r²SCAN+rVV10": 0.003, "rev-vdW-DF2": 0.007, "optB86b-vdW": 0.0, "LDA": 0.002, "HSE06-D3(BJ)": 0.004}, "methods_agree_on_that_change's_sign": "too small to tell in some", "methods_agree_on_the_lower_hollow": "yes", "barrier_from_the_lower_hollow_meV_per_cell": {"r²SCAN+rVV10": 45.02, "LDA": 44.89}, "barrier_from_the_lower_hollow_meV_per_A2": {"r²SCAN+rVV10": 6.108, "LDA": 6.142}, "barrier_from_the_higher_hollow_meV_per_cell": {"r²SCAN+rVV10": 0.6, "LDA": 0.19}, "largest_shear_stress_out_of_the_lower_hollow_MPa": {"r²SCAN+rVV10": 1276.0, "rev-vdW-DF2": 1198.0, "optB86b-vdW": 1204.0, "LDA": 1279.0}}, "r²SCAN+rVV10_along_the_long_diagonal": {"shift_from_the_eclipsed_stacking_A": [0.0, 0.842, 1.684, 2.105, 2.526, 2.948, 3.369, 4.211], "energy_meV_per_cell": [86.33, 56.58, 0.0, 15.6, 36.9, 44.82, 44.42, 65.23], "spacing_A": [3.486, 3.225, 2.884, 2.964, 3.088, 3.134, 3.128, 3.294], "potential's_step_mV": [-578.0, -578.1, -578.2, -577.4, -579.8, -577.4, -577.4, -578.4]}, "second_code": {"method": "rev-vdW-DF2 in Quantum ESPRESSO, with PseudoDojo's norm-conserving potentials at 90 Ry, on VASP's structures", "bridge's_energy_over_the_first_hollow_meV_per_cell": {"VASP": 35.26, "Quantum ESPRESSO": 36.15}, "first_hollow's_step_mV": {"VASP": -568.7, "Quantum ESPRESSO": -586.0}}, "r²SCAN+rVV10_structure_in_the_first_hollow": {"cell_A": [[2.5264, -1.4586, 0.0], [2.5264, 1.4586, 0.0], [0.0, 0.0, 32.0]], "fractional_positions": {"N": "0.0000 0.0000 0.2345; 0.3333 0.3333 0.3038; 0.3333 0.3333 0.3818; 0.0000 0.0000 0.4510; 0.3333 0.3333 0.5411; 0.0000 0.0000 0.6104; 0.0000 0.0000 0.6876; 0.3333 0.3333 0.7655", "Si": "0.3333 0.3333 0.2496; 0.3333 0.3333 0.4360; 0.0000 0.0000 0.5561", "W": "0.6667 0.6667 0.3428", "Mo": "0.6667 0.6667 0.6491", "Ge": "0.0000 0.0000 0.7454"}}, "run_times": ["rev-vdW-DF2 single point in Quantum ESPRESSO, 3 runs (14 atoms): 440 to 1,512 s each on 16 vCPUs (AMD EPYC, Intel Xeon)."]}